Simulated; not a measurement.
{"formula": "SrPd2Al2", "space_group": "P4/nmm", "property": "electric field gradients and quadrupole couplings", "method": {"name": "r²SCAN", "program": "our DFT code", "known_error": "In our tests on 74 crystals, 83 quadrupole couplings of various elements lay typically 10% from the measured ones, and within 25% four times in five, though small ones can be far off."}, "notes": ["The gradients are for atoms at rest. Vzz is the tensor's principal value of largest size. A coupling is the size of eQVzz/h, for the isotope's tabulated quadrupole moment Q (Stone, IAEA, INDC(NDS)-0833, 2021). A site's number counts its element's sites in the structure's order."], "caution": "Some of these results are doubtful; see the notes after them.", "values": {"sites": {"Sr": {"Vzz_1e21_V_per_m2": 1.11, "asymmetry": 0.0, "isotope": "87Sr", "quadrupole_coupling_size_MHz": 8.15, "highest_NQR_line_MHz": 1.36}, "Pd1": {"Vzz_1e21_V_per_m2": 9.4, "asymmetry": 0.0, "isotope": "105Pd", "quadrupole_coupling_size_MHz": 150, "highest_NQR_line_MHz": 45.0}, "Pd2": {"Vzz_1e21_V_per_m2": -1.4, "asymmetry": 0.0, "isotope": "105Pd", "quadrupole_coupling_size_MHz": 22.4, "highest_NQR_line_MHz": 6.72}, "Al1": {"Vzz_1e21_V_per_m2": 0.43, "asymmetry": 0.0, "Vzz_axis": "along c", "isotope": "27Al", "quadrupole_coupling_size_MHz": 1.51, "highest_NQR_line_MHz": 0.453}, "Al2": {"Vzz_1e21_V_per_m2": -0.76, "asymmetry": 0.0, "Vzz_axis": "along c (towards a neighbouring Pd)", "isotope": "27Al", "quadrupole_coupling_size_MHz": 2.69, "highest_NQR_line_MHz": 0.807}}}, "structure": {"origin_choice": 2, "cell": {"a": 4.46, "c": 10.076}, "sites": [["Sr", "2c", 0.25, 0.25, 0.244], ["Pd", "2a", 0.75, 0.25, 0], ["Pd", "2c", 0.25, 0.25, 0.6274], ["Al", "2b", 0.75, 0.25, 0.5], ["Al", "2c", 0.25, 0.25, 0.8825]], "relaxed_in": "r²SCAN", "starting_structure": "a calculated one from the Alexandria database"}, "ground_state": {"method": "r²SCAN", "program": "our DFT code", "energy_above_hull_meV_per_atom": 14, "magnetic_order": "none"}, "notes_on_the_results": {"notes": ["By Löwdin's projections, Al1's p orbital along the axis of Vzz holds 0.71 electrons, and the two across it 0.69 each on average; Al2's p orbital along the axis of Vzz holds 0.76 electrons, and the two across it 0.70 each on average. These counts move charge from anions to cations, so they compare only between sites with like neighbours, and to about 0.03 electron. In our tests an imbalance of under 0.2 electron followed the gradient poorly.", "The gradient at Pd1 and Pd2 is what is left of large parts that cancel. In our repeats of gradients over 0.3 × 10²¹ V/m² that passed our other checks, our DFT code's and VASP's sizes differed by over a quarter at 3 of 36 sites of Pd and 12 of 55 of Pt.", "At Sr, Pd1 and Pd2, a coarser mesh of k-points may change the gradient by up to a quarter, or by 0.04 × 10²¹ V/m² where it is small."]}, "run_times": {"this_property": ["Our DFT code, r²SCAN single point with electric field gradients, 2 runs (10 atoms): 8 s (968 k-points) and 11 s (1,960 k-points) on 16 vCPUs (AMD EPYC).", "Our DFT code, r²SCAN single point (10 atoms, 432 k-points): 15 s on 4 vCPUs (AMD EPYC).", "Together these used 6.1 vCPU-minutes."]}}